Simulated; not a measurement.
{"formula": "La4SiTeS2", "space_group": "P2/m", "property": "electric field gradients and quadrupole couplings", "method": {"name": "r²SCAN+rVV10", "program": "dft", "known_error": "In our tests on 74 crystals, 83 quadrupole couplings of various elements lay typically 10% from the measured ones, and within 25% four times in five, though small ones can be far off."}, "notes": ["The gradients are for atoms at rest. Vzz is the tensor's principal value of largest size. A coupling is the size of eQVzz/h, for the isotope's tabulated quadrupole moment Q (Stone, IAEA, INDC(NDS)-0833, 2021). A site's number counts its element's sites in the structure's order.", "Spin–orbit coupling is left out, which can move the gradients at and beside Te. In our tests it moved some heavy elements' by next to nothing, and Bi's in Bi₂Se₃ by over half."], "caution": "Some of these results are doubtful; see the notes after them.", "values": {"sites": {"La1": {"Vzz_1e21_V_per_m2": -3.62, "asymmetry": 0.18, "Vzz_axis": "towards a neighbouring S", "isotope": "139La", "quadrupole_coupling_size_MHz": 18.0, "highest_NQR_line_MHz": 3.85}, "La2": {"Vzz_1e21_V_per_m2": 3.72, "asymmetry": 0.47, "Vzz_axis": "at 16° to its shortest bond (to S)", "isotope": "139La", "quadrupole_coupling_size_MHz": 18.5, "highest_NQR_line_MHz": 3.88}, "Si": {"Vzz_1e21_V_per_m2": 0.28, "asymmetry": 0.57}, "Te": {"Vzz_1e21_V_per_m2": -3.41, "asymmetry": 0.85}, "S1": {"Vzz_1e21_V_per_m2": -1.1, "asymmetry": 0.42, "isotope": "33S", "quadrupole_coupling_size_MHz": 1.84, "highest_NQR_line_MHz": 0.946}, "S2": {"Vzz_1e21_V_per_m2": -1.15, "asymmetry": 0.29, "isotope": "33S", "quadrupole_coupling_size_MHz": 1.92, "highest_NQR_line_MHz": 0.975}}}, "structure": {"cell": {"a": 7.409, "b": 4.323, "c": 7.591, "beta": 109.3}, "sites": [["La", "2m", 0.2675, 0, 0.7717], ["La", "2n", 0.2565, 0.5, 0.2392], ["Si", "1a", 0, 0, 0], ["Te", "1f", 0, 0.5, 0.5], ["S", "1e", 0.5, 0.5, 0], ["S", "1g", 0.5, 0, 0.5]], "relaxed_in": "r²SCAN+rVV10", "starting_structure": "a calculated one from the Alexandria database"}, "ground_state": {"method": "r²SCAN+rVV10", "program": "dft", "energy_above_hull_meV_per_atom": 48, "magnetic_order": "none"}, "notes_on_the_results": {"notes": ["At Si, Te, S1 and S2, a coarser mesh of k-points may change the gradient by up to a quarter, or by 0.04 × 10²¹ V/m² where it is small.", "Where the asymmetry is near 1, Vzz's sign and axis say little."]}, "run_times": {"this_property": ["r²SCAN+rVV10 single point with electric field gradients, 2 runs (8 atoms): 20 s (864 k-points) and 30 s (1,760 k-points) on 16 vCPUs (AMD EPYC)."]}}